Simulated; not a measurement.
{"material": "amorphous SiO₂/largely crystalline HfO₂ with an oxide layer of 75% Li and 25% Ta", "family": "dipole layers between amorphous silica and largely crystalline hafnia", "design": {"dopant": "Ta", "codopant": "Li", "share": 75}, "added_cations_1e14_per_cm2": {"Li": 5.44, "Ta": 1.81}, "method": "Learned potentials made this structure. NEP89 quenched the two films, and PET-MAD relaxed them, and then, with every mass set to 25 u, melted the middle of the stack at 5000 K, held it at 3200 K for 4.5 ps, cooled it to 1400 K in 9 ps and then to 100 K, and relaxed it. r²SCAN at 500 eV (PAW, Γ point, dipole correction) then relaxed it for up to 12 steps, towards 0.12 eV/Å. Atoms tagged 0 stayed where the potentials put them, and those tagged 2 moved as one body. The undoped stacks' and crystalline oxides' values were calculated beforehand in the DFT code, with the same PAW files. A threshold shift is the vacuum step of a blank, which is the same stack with a layer of HfO₂, less this stack's.", "check_against_measurements": "This method missed its check: for six elements, differences between mean shifts were 0.32 V off, where 0.25 was allowed and predicting no change gives 0.44. That supports a large change's direction, and not its size. The other quantities are unchecked. No measured shift was compared for Li.", "limits": "There is no silicon channel, gate metal or fixed charge, and the layer was put at the interface by hand. The potentials have no explicit long-range electrostatics. PET-MAD's energies favour large dipoles more than r²SCAN's do, so it probably exaggerates differences between layers. The slab's free faces can set its gap. The melt's height is fixed by an assumed volume for each oxide, which the added thickness mostly repeats.", "note": "This is one small glass. Its step scatters from glass to glass by 0.6 to 1.2 V, depending on the layer, so only the mean of many is a prediction. A state's shares are as the DFT code divides it among the atoms, and another division would give other shares.", "zero_of_the_shifts": "The blank only adds HfO₂ to HfO₂, which should shift nothing, yet its vacuum step lies 0.26 ± 0.05 V from that of the stack with no layer, for an unknown cause. So the zero of these shifts is unsure by about that much, and those from the blank were mostly more negative than the measured ones.", "threshold_shift_of_all_cells_V": {"mean": -0.899, "standard_error": 0.077, "cells": 127, "mean_from_the_stack_with_no_layer": -0.644}, "r2SCAN": {"vacuum_step_hafnia_less_silica_eV": 0.027, "slab_gap_eV": 3.846, "highest_filled_state_shares": {"O": 0.95, "Si": 0.0, "Hf": 0.05, "Li": 0.0, "Ta": 0.0}, "lowest_empty_state_shares": {"O": 0.36, "Si": 0.02, "Hf": 0.09, "Li": 0.0, "Ta": 0.53}, "threshold_shift_V": -1.444, "largest_force_left_eV_per_angstrom": 0.08, "dopants": {"Li": {"effective_coordination_number": 2.95, "oxygen_bond_angstrom": 1.944, "share_of_its_oxygens_on_Si": 0.7, "share_of_its_oxygens_on_Hf": 0.45}, "Ta": {"effective_coordination_number": 5.25, "oxygen_bond_angstrom": 1.948, "share_of_its_oxygens_on_Si": 0.73, "share_of_its_oxygens_on_Hf": 0.27}}, "Si_O_Si_bridges": 38, "oxygens_on_one_Si": 20, "O_O_bonds": 0}, "structure_from_the_learned_potentials": {"cell_angstrom": [10.5, 10.5, 28.0], "elements": "O O O O O O Si O O O O O Si Si O O Si O O Si O O Si Si O O O Si O Si Si O O O O O Si O O O Si O O Si Si Si O Si Si Si Si Si O O Si Si O O O O O Si O O Si O O O O O O O Hf O Hf Hf O Hf Hf Hf O Hf O O O O O O O Hf Hf O Hf Hf O O O O Hf O O O Hf O O O O Hf O O O O O Hf O O O Hf Hf Hf O Hf O O O Hf Hf O O O O O O O O O O Hf Hf O O O Hf O O Li Ta Li O Li O Li O Li O O Ta O O Li", "tags": "1101110100001111010000111111010101100110101000101111100111111001100000012111212122221221212121112122112121121112211121111222212211221222212111221111111111111111", "positions_angstrom": [[9.436, 5.071, 13.054], [7.658, 9.201, 12.491], [5.738, 10.232, 6.267], [4.88, 1.978, 9.792], [10.213, 10.418, 14.225], [2.974, 4.619, 17.818], [6.43, 6.566, 7.495], [9.365, 4.668, 10.402], [1.25, 0.537, 7.38], [0.655, 1.933, 5.26], [3.642, 8.702, 6.705], [6.142, 5.999, 9.017], [5.741, 5.761, 17.899], [4.872, 6.478, 9.993], [10.042, 1.376, 9.07], [3.75, 3.042, 12.187], [0.728, 7.141, 7.896], [2.241, 1.845, 9.471], [9.621, 7.134, 5.35], [8.644, 1.46, 8.235], [10.139, 5.967, 7.654], [3.02, 0.403, 5.587], [6.378, 2.155, 10.37], [1.474, 3.192, 15.426], [9.337, 2.676, 14.329], [3.44, 10.324, 10.686], [9.616, 7.67, 11.265], [5.676, 6.736, 12.855], [0.461, 9.756, 5.155], [4.742, 4.173, 11.728], [0.999, 1.764, 8.417], [4.18, 5.1, 10.48], [2.16, 6.698, 7.244], [0.989, 7.278, 9.444], [0.446, 3.165, 12.054], [4.944, 6.432, 6.781], [1.363, 0.512, 5.764], [7.556, 2.311, 9.227], [1.414, 0.568, 12.059], [7.773, 0.113, 8.008], [3.658, 0.962, 9.566], [8.379, 9.39, 5.838], [4.338, 2.452, 16.977], [7.14, 9.61, 6.895], [4.124, 10.233, 6.645], [3.674, 7.267, 7.416], [0.871, 2.472, 16.772], [10.28, 2.947, 6.245], [0.683, 7.29, 11.006], [9.509, 4.282, 14.48], [2.452, 9.805, 11.906], [10.268, 4.598, 11.66], [0.968, 5.812, 11.681], [0.056, 8.493, 7.301], [9.87, 8.713, 5.848], [3.96, 3.974, 16.696], [0.598, 4.488, 14.951], [5.316, 7.288, 11.335], [3.523, 7.771, 17.092], [5.005, 5.259, 12.944], [1.585, 2.041, 14.316], [9.252, 5.818, 6.298], [8.962, 2.128, 6.783], [6.24, 3.604, 11.159], [7.61, 0.346, 12.493], [9.746, 4.379, 5.654], [3.961, 7.389, 9.011], [6.796, 8.162, 7.559], [7.65, 5.815, 6.703], [4.055, 0.388, 8.138], [0.745, 3.134, 7.56], [1.675, 8.436, 11.542], [5.312, 6.707, 21.315], [8.661, 4.136, 18.395], [5.399, 0.549, 17.419], [0.171, 8.756, 15.402], [5.312, 2.823, 22.789], [9.025, 5.794, 17.413], [3.562, 4.119, 22.419], [1.542, 0.492, 17.482], [1.812, 2.824, 22.791], [7.063, 9.37, 22.416], [0.062, 0.34, 21.03], [7.062, 2.869, 20.834], [8.462, 8.324, 14.86], [5.314, 8.075, 22.786], [5.312, 0.015, 22.841], [5.484, 1.613, 19.205], [3.56, 2.868, 20.834], [1.92, 6.289, 17.304], [3.562, 9.37, 22.416], [10.426, 7.378, 17.027], [7.06, 4.119, 22.418], [0.008, 3.112, 18.749], [6.984, 1.778, 16.979], [2.985, 3.858, 15.355], [3.562, 0.341, 21.027], [5.227, 6.861, 19.042], [8.81, 6.705, 21.316], [0.066, 8.12, 20.83], [1.567, 9.593, 18.991], [8.99, 1.818, 19.169], [0.062, 9.367, 22.418], [1.591, 1.821, 19.109], [3.563, 5.592, 21.029], [1.914, 9.846, 15.695], [5.392, 9.489, 18.898], [1.812, 6.705, 21.314], [3.447, 0.04, 17.778], [0.396, 4.967, 17.845], [10.332, 9.95, 17.117], [8.812, 8.074, 22.787], [8.812, 0.016, 22.845], [7.155, 2.753, 18.702], [1.909, 7.203, 15.315], [5.327, 7.779, 14.086], [0.063, 2.867, 20.836], [6.656, 9.291, 14.934], [10.271, 8.618, 18.79], [7.061, 8.382, 18.68], [8.999, 1.032, 12.094], [5.313, 1.456, 21.316], [3.563, 8.118, 20.832], [1.812, 5.265, 22.842], [5.312, 5.265, 22.843], [3.408, 8.667, 15.107], [1.812, 1.455, 21.318], [8.813, 2.825, 22.791], [7.278, 6.495, 12.904], [4.847, 10.045, 15.557], [8.808, 5.265, 22.845], [7.061, 5.591, 21.029], [1.882, 7.077, 19.103], [7.066, 8.12, 20.831], [1.812, 8.074, 22.785], [7.064, 0.343, 21.028], [1.813, 0.015, 22.844], [3.476, 8.726, 18.833], [0.061, 4.119, 22.42], [7.051, 6.627, 17.374], [5.979, 4.376, 18.645], [8.883, 6.966, 19.151], [8.814, 1.457, 21.319], [0.06, 5.592, 21.031], [6.925, 9.473, 16.869], [7.962, 1.752, 15.385], [8.755, 7.665, 12.978], [3.45, 2.442, 13.876], [3.226, 9.459, 13.255], [7.661, 4.643, 9.983], [8.633, 5.011, 15.586], [3.682, 2.692, 18.973], [6.571, 0.911, 11.387], [2.115, 2.603, 11.392], [5.008, 5.233, 16.497], [8.591, 9.519, 19.09], [0.056, 1.393, 13.165], [10.484, 7.548, 13.721], [7.125, 0.565, 14.046], [1.241, 6.139, 13.849]]}, "structure_after_r2SCAN": {"cell_angstrom": [10.5, 10.5, 28.0], "elements": "O O O O O O Si O O O O O Si Si O O Si O O Si O O Si Si O O O Si O Si Si O O O O O Si O O O Si O O Si Si Si O Si Si Si Si Si O O Si Si O O O O O Si O O Si O O O O O O O Hf O Hf Hf O Hf Hf Hf O Hf O O O O O O O Hf Hf O Hf Hf O O O O Hf O O O Hf O O O O Hf O O O O O Hf O O O Hf Hf Hf O Hf O O O Hf Hf O O O O O O O O O O Hf Hf O O O Hf O O Li Ta Li O Li O Li O Li O O Ta O O Li", "tags": "1101110100001111010000111111010101100110101000101111100111111001100000012111212122221221212121112122112121121112211121111222212211221222212111221111111111111111", "positions_angstrom": [[9.614, 5.379, 13.031], [7.888, 9.433, 12.517], [5.738, 10.232, 6.267], [4.96, 2.102, 9.715], [10.381, 10.727, 14.23], [3.26, 4.94, 17.764], [6.43, 6.566, 7.495], [9.513, 4.91, 10.403], [1.25, 0.537, 7.38], [0.655, 1.933, 5.26], [3.642, 8.702, 6.705], [6.142, 5.999, 9.017], [6.013, 6.125, 17.817], [4.909, 6.538, 10.009], [10.048, 1.36, 9.064], [3.963, 3.136, 12.268], [0.728, 7.141, 7.896], [2.282, 1.911, 9.417], [9.621, 7.134, 5.35], [8.644, 1.46, 8.235], [10.139, 5.967, 7.654], [3.02, 0.403, 5.587], [6.443, 2.273, 10.342], [1.716, 3.519, 15.359], [9.546, 2.984, 14.302], [3.6, 10.514, 10.707], [9.755, 7.919, 11.265], [5.842, 6.92, 12.834], [0.461, 9.756, 5.155], [4.897, 4.303, 11.791], [0.999, 1.764, 8.417], [4.231, 5.18, 10.561], [2.16, 6.698, 7.244], [1.03, 7.367, 9.417], [0.629, 3.432, 12.031], [4.944, 6.432, 6.781], [1.363, 0.512, 5.764], [7.606, 2.376, 9.183], [1.563, 0.809, 12.05], [7.773, 0.113, 8.008], [3.729, 1.083, 9.526], [8.379, 9.39, 5.838], [4.633, 2.801, 16.85], [7.14, 9.61, 6.895], [4.124, 10.233, 6.645], [3.674, 7.267, 7.416], [1.14, 2.817, 16.72], [10.28, 2.947, 6.245], [0.802, 7.52, 10.982], [9.724, 4.59, 14.46], [2.574, 10.024, 11.888], [10.444, 4.858, 11.644], [1.141, 6.063, 11.673], [0.056, 8.493, 7.301], [9.87, 8.713, 5.848], [4.228, 4.324, 16.606], [0.824, 4.795, 14.868], [5.402, 7.398, 11.3], [3.799, 8.109, 17.052], [5.213, 5.416, 12.964], [1.793, 2.337, 14.271], [9.252, 5.818, 6.298], [8.962, 2.128, 6.783], [6.354, 3.726, 11.128], [7.8, 0.576, 12.466], [9.746, 4.379, 5.654], [3.961, 7.389, 9.011], [6.796, 8.162, 7.559], [7.65, 5.815, 6.703], [4.055, 0.388, 8.138], [0.745, 3.134, 7.56], [1.801, 8.697, 11.406], [5.611, 7.09, 21.258], [8.952, 4.512, 18.38], [5.682, 0.906, 17.364], [0.442, 9.071, 15.37], [5.61, 3.206, 22.731], [9.304, 6.148, 17.378], [3.861, 4.502, 22.361], [1.823, 0.84, 17.432], [2.111, 3.207, 22.733], [7.362, 9.754, 22.359], [0.361, 0.724, 20.973], [7.361, 3.253, 20.777], [8.66, 8.521, 14.854], [5.614, 8.459, 22.729], [5.611, 0.399, 22.783], [5.765, 1.984, 19.132], [3.859, 3.252, 20.776], [2.204, 6.618, 17.273], [3.861, 9.753, 22.359], [10.716, 7.72, 16.991], [7.359, 4.503, 22.361], [0.295, 3.467, 18.706], [7.27, 2.124, 16.931], [3.216, 4.189, 15.291], [3.861, 0.725, 20.969], [5.511, 7.215, 18.974], [9.109, 7.089, 21.259], [0.364, 8.503, 20.772], [1.857, 9.957, 18.935], [9.286, 2.183, 19.113], [0.361, 9.75, 22.36], [1.889, 2.183, 19.05], [3.862, 5.975, 20.972], [2.17, 10.146, 15.646], [5.676, 9.853, 18.843], [2.111, 7.089, 21.257], [3.731, 0.395, 17.692], [0.679, 5.317, 17.788], [10.611, 10.293, 17.063], [9.112, 8.458, 22.73], [9.111, 0.4, 22.788], [7.448, 3.114, 18.646], [2.174, 7.482, 15.276], [5.512, 8.005, 14.031], [0.362, 3.25, 20.779], [6.883, 9.558, 14.889], [10.552, 8.983, 18.738], [7.342, 8.742, 18.622], [9.164, 1.315, 12.064], [5.612, 1.84, 21.258], [3.862, 8.502, 20.774], [2.111, 5.648, 22.784], [5.611, 5.649, 22.786], [3.658, 8.939, 15.081], [2.111, 1.839, 21.26], [9.112, 3.208, 22.734], [7.441, 6.719, 12.836], [5.096, 10.333, 15.476], [9.107, 5.648, 22.787], [7.36, 5.975, 20.971], [2.181, 7.433, 19.058], [7.365, 8.503, 20.773], [2.111, 8.457, 22.728], [7.364, 0.727, 20.971], [2.112, 0.398, 22.786], [3.76, 9.093, 18.781], [0.36, 4.503, 22.363], [7.33, 6.983, 17.305], [6.27, 4.732, 18.538], [9.161, 7.336, 19.092], [9.113, 1.84, 21.262], [0.359, 5.975, 20.973], [7.192, 9.818, 16.798], [8.182, 2.043, 15.328], [8.953, 7.859, 13.009], [3.71, 2.509, 13.956], [3.34, 9.633, 13.219], [7.792, 4.798, 10.086], [8.868, 5.329, 15.568], [3.97, 3.09, 18.91], [6.699, 1.053, 11.371], [2.306, 2.804, 11.431], [5.256, 5.608, 16.415], [8.87, 9.882, 19.017], [0.223, 1.683, 13.154], [10.721, 7.848, 13.69], [7.335, 0.84, 14.012], [1.484, 6.447, 13.817]]}, "run_times": ["melt and quench of 2 cells with the learned potential PET-MAD, 64 runs (160 atoms): 2,686 to 5,239 s each on 4 vCPUs (AMD EPYC, Intel Xeon).", "r²SCAN relaxation, 127 runs (160 atoms): 99 to 911 s each on 16 vCPUs (AMD EPYC, Intel Xeon).", "HSE06 single point, 3 runs (160 atoms): 622 to 738 s each on 16 vCPUs (Intel Xeon)."]}